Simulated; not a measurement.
{"formula": "SrCaSn2O6", "space_group": "Pmn2_1", "property": "relaxed structure and formation energy", "method": {"name": "r²SCAN", "program": "dft", "known_error": "On oxides and halides in our tests, it missed measured formation enthalpies by 0.07 eV per atom and volumes by 1% on average. Its competing phases and elements may have used any of our builds. Put on one zero, their energies agreed within 0.13 meV per atom in nine of ten, but about one magnetic run in fifty ended in another state."}, "notes": ["A learned potential took the relaxation's first steps, and DFT finished it. No distortion of lower symmetry was looked for, except any that an order of spins or orbitals brings, so the crystal may be unstable against one.", "The values with spin–orbit coupling rest on a further run, with no atom moved. All the others leave it out.", "The hull is built from a list of measured and predicted phases of these elements, in the same method. Most of those were relaxed by a learned potential and then loosely by DFT, which in a few left the potential's cell as it was.", "A label such as O1 counts that element's sites, in the structure's order.", "The formation energy is relative to fcc Sr (ferromagnetic in r²SCAN, unlike the real metal; the moments lower that metal by about 8 meV per Sr atom), fcc Ca, grey Sn and O₂ molecules.", "Our list of phases has no other structure of this formula, so none was compared.", "The gap in r²SCAN is typically 20 to 30% too narrow, by our tests."], "structure": {"cell": {"a": 7.989, "b": 5.718, "c": 5.622}, "sites": [["Sr", "2a", 0, 0.218, 0], ["Ca", "2a", 0, 0.698, 0.4785], ["Sn", "4b", 0.2493, 0.7526, 0.9925], ["O", "2a", 0, 0.2821, 0.5675], ["O", "2a", 0, 0.7719, 0.8938], ["O", "4b", 0.2009, 0.9524, 0.2926], ["O", "4b", 0.2068, 0.4676, 0.2087]], "relaxed_in": "r²SCAN", "before_relaxation": {"source": "a calculated one from the Open Quantum Materials Database", "space_group": "Pmn2_1", "cell": {"a": 8.005, "b": 5.741, "c": 5.629}, "sites": [["Sr", "2a", 0, 0.2141, 0], ["Ca", "2a", 0, 0.6957, 0.4754], ["Sn", "4b", 0.2492, 0.7524, 0.9911], ["O", "2a", 0, 0.2862, 0.5714], ["O", "2a", 0, 0.775, 0.8869], ["O", "4b", 0.1985, 0.9506, 0.2937], ["O", "4b", 0.2032, 0.4666, 0.2059]]}}, "values": {"formation_energy_eV_per_atom": -2.481, "energy_above_hull_meV_per_atom": 10, "cohesive_energy_eV_per_atom": 5.23, "band_gap_eV": 2.91, "gap_is_direct": false, "least_direct_gap_eV": 2.99, "density_g_per_cm3": 5.96, "volume_Å3_per_atom": 12.84, "magnetic_order": "none", "formation_energy_with_spin_orbit_eV_per_atom": -2.476, "band_gap_with_spin_orbit_eV": 2.91, "least_direct_gap_with_spin_orbit_eV": 2.99, "dimensions_of_bonding": 3, "is_polar": true, "nearest_neighbours_Å": {"Sn–O": 2.06, "Ca–O": 2.37, "Sr–O": 2.46}, "neighbours": {"Sr": "10 O (8 at 2.46 to 2.83 and 2 at 3.21 to 3.22 Å) [2 more O at 3.38 Å]", "Ca": "8 O at 2.37 to 2.84 Å [2 more O at 3.31 to 3.38 Å]", "Sn": "6 O (3 at 2.06 and 3 at 2.07 Å) [SnO₆ octahedron, angles 86 to 94°]", "O1": "2 Sn at 2.06 Å (154° apart), 1 Ca at 2.43 Å and 1 Sr at 2.46 Å", "O2": "2 Sn at 2.07 Å (148° apart), 1 Ca at 2.37 Å and 2 Sr at 2.62 and 3.22 Å", "O3": "2 Sn at 2.07 Å (149° apart), 1 Ca at 2.40 Å and 2 Sr at 2.75 and 2.83 Å", "O4": "2 Sn at 2.06 Å (156° apart), 1 Sr at 2.48 Å and 2 Ca at 2.60 and 2.84 Å"}, "shortest_distances_of_other_pairs_Å": {"Ca–Sn": 3.26, "Sr–Sn": 3.32, "Sr–Ca": 3.84, "Sn–Sn": 3.98}, "lowest_mixture_of_other_formulas": [{"formula": "CaSnO3", "space_group": "Pnma", "share_of_atoms": 0.5, "formation_energy_eV_per_atom": -2.5, "structure_is_from": "the Materials Project"}, {"formula": "SrSnO3", "space_group": "Pnma", "share_of_atoms": 0.5, "formation_energy_eV_per_atom": -2.482, "structure_is_from": "the Materials Project"}], "energy_above_that_mixture_meV_per_atom": 10}, "notes_on_the_results": {"notes": ["Through its 10 O, Sr shares faces with 1 Ca and 4 Sn, edges with 4 Ca and 4 Sn, and corners with 8 Sr and 1 Ca. Through its 8 O, Ca shares faces with 1 Sr and 2 Sn, edges with 4 Sr and 4 Sn, and corners with 1 Sr, 4 Ca and 2 Sn. Through its 6 O, Sn shares faces with 2 Sr and 1 Ca, edges with 2 Sr and 2 Ca, and corners with 1 Ca and 6 Sn (Sn–O–Sn 148 to 156°).", "No moments survive from a start with parallel spins.", "The band gap is indirect, from a point near k = (0, 0.5, 0.43) to Γ. The least direct gap lies at Γ. Here k is in the reciprocal axes of the conventional cell."]}, "run_times": {"relaxation_and_ground_state": ["The learned potential PET-MAD, first guess at the structure, which DFT may not use (20 atoms): 15 s on 4 vCPUs (AMD EPYC).", "r²SCAN single point, 3 runs (20 atoms): from 12 s (24 k-points) to 36 s (150 k-points) on 4 vCPUs (AMD EPYC), summing to 73 s.", "r²SCAN relaxation (20 atoms, 36 k-points, 4 steps): 21 s on 4 vCPUs (AMD EPYC).", "r²SCAN single point with band energies (20 atoms, 36 k-points, bands at 72 k-points): 16 s on 16 vCPUs (AMD EPYC).", "r²SCAN single point with band energies, 3 runs (20 atoms, 36 k-points): from 19 s (bands at 17 k-points) to 24 s (bands at 18 k-points) on 4 vCPUs (AMD EPYC), summing to 62 s.", "r²SCAN+SOC single point with band energies (20 atoms, 24 k-points, bands at 14 k-points): 24 s on 16 vCPUs (AMD EPYC).", "Together these used 22 vCPU-minutes."]}}